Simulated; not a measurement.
{"formula": "MgGa2GeN4", "space_group": "I-42m", "property": "point defect", "of": {"defect": "Ga on Mg's site"}, "method": {"name": "HSE06 supercell at one k-point, with the atoms held where r²SCAN left them after a search in PBEsol, and corrected for its size", "program": "VASP 6.6.1, with our DFT code for the band gap and the permittivities, and pydefect 0.10.1 for the correction", "known_error": "This sort of defect wasn't checked systematically, but donors' levels deeper than 0.1 eV were 0.3 eV from measured ones on average, and anion vacancies' 0.5 eV."}, "notes": ["Charges from +1 to −1 were calculated, in a supercell of 80 atoms whose images lie 9.9 Å apart. There, at one mean-value k-point, away from Γ, VASP relaxed nine defect structures with PBEsol, and then, with r²SCAN, the best at each charge that the defect held. A relaxation stops, often at its first step in the second functional, once it is predicted to gain under 4 meV more in the first or 8 meV in the second, and that gain is counted. One that runs out of steps may have up to 50 meV left. The size correction (after Kumagai and Oba) uses a static permittivity of 9.1 to 9.7 by axis.", "Only the nearest neighbours are listed, so longer bonds may be left out.", "The remaining notes are on the crystal's structure and ground state.", "The gap in r²SCAN is typically 20 to 30% too narrow, by our tests."], "caution": "Some of these results are doubtful; see the notes after them.", "structure": {"cell": {"a": 4.574, "c": 8.815}, "sites": [["Mg", "2a", 0, 0, 0], ["Ga", "4d", 0, 0.5, 0.25], ["Ge", "2b", 0, 0, 0.5], ["N", "8i", 0.2319, 0.2319, 0.3742]], "relaxed_in": "r²SCAN", "starting_structure": "a calculated one from the Alexandria database"}, "values": {"host_band_gap_eV": 3.43, "stable_charges": [1, 0], "transition_levels": [{"charges": "+1/0", "above_valence_band_eV": 3.39, "below_conduction_band_eV": 0.03, "kind": "shallow donor"}]}, "ground_state": {"method": "r²SCAN", "program": "our DFT code", "energy_above_hull_meV_per_atom": 24, "magnetic_order": "none"}, "notes_on_the_results": {"notes": ["VASP then ran HSE06 on two of the defect's structures and on the perfect cell, with the atoms held. Those are the states that were stable in r²SCAN or might become so, and the hybrid hasn't tested any other charge. The valence-band top is the perfect cell's highest level, moved by r²SCAN's step from its k-point to the true top, and the gap of 3.4 eV is HSE06's by our DFT code.", "As the Fermi level rises through the gap, the defect's charge goes from +1 to 0. (+1/0) is shallow: no deeper state of its electron was found, and a hydrogen-like model with a calculated band mass of 0.21 free-electron masses binds it by roughly 0.034 eV. No negative state was found to be stable in the gap.", "Counting from the valence-band top, the study from r²SCAN's energies, in the same gap, has (+1/0) shallow, about 0.034 eV from the conduction-band bottom by a hydrogen-like model.", "At a charge of +1, it has 4 N at 1.97 Å, where Mg had 4 N at 2.06 Å.", "In HSE06 some of the charge is in a band at a charge of 0, so that state is left out.", "At a charge of −1 the extra electrons spread widely from each of the search's usual starting structures that settled in PBEsol, whose conduction band lies too low. So three distorted starting structures were relaxed again at a k-point where that band lies 1.00 eV higher. None gave a settled structure with those electrons localised in the gap. A DX centre isn't ruled out.", "These further numbers aren't settled. A state at a charge of 0 isn't counted, since some of the charge is in a band. If it is counted, then by HSE06's own states, at +1 and 0, (+1/0) lies 0.47 eV inside the conduction band. The energy of so spread an electron depends on the cell. At its one k-point, the perfect crystal's lowest empty level lies 0.91 eV above the conduction-band bottom, and the electron gains up to 0.14 eV by exchange with itself.", "A shallow level's depth isn't the hybrid's own, since the model takes its mass and permittivity from the study in r²SCAN. HSE06 often makes so wide a gap too narrow, by a few tenths of an eV or, in the widest, by over 2 eV, so levels may lie further from one edge or both than is given, and one just inside the true gap may be missed."]}, "run_times": {"this_property": ["Our DFT code, r²SCAN single point (8 atoms, 5×5×5 k-mesh): 6 s on 4 vCPUs (AMD EPYC).", "Our DFT code, HSE06 single point with band energies (8 atoms, 5×5×5 k-mesh, bands at 1 k-point): 22 s on 16 vCPUs (AMD EPYC).", "Our DFT code, r²SCAN single point with band energies (8 atoms, 245 k-points, bands at 4 k-points): 7 s on 4 vCPUs (AMD EPYC).", "Our DFT code, r²SCAN DFPT Γ-point phonons, permittivity and Born charges with their ground state (8 atoms, 147 k-points, further k-points of its own for the field's response): 18 s on 16 vCPUs (AMD EPYC).", "pydefect, finite-size charge corrections, 9 runs: 2 to 3 s each on 4 vCPUs (AMD EPYC), summing to 23 s.", "Its runs, timed or not, include those on the perfect crystal, and the semilocal search for the defect's structures."]}}